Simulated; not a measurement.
{"formula": "Tb3Co3Ga", "space_group": "Cmcm", "property": "magnetic moments under pressure", "method": {"name": "r²SCAN, from cells of slightly less and more volume with the shape and atoms relaxed, at 0 K", "program": "our DFT code", "known_error": "In our tests of r²SCAN on three strongly magnetic metals, the net moment's fall with pressure was within 12% of the measured one in two of them, but three times too small in YFe₂, and in 29 crystals whose d ln m/d ln V was 1 or more, another meta-GGA found no magnetic order in half, and typically differed by a factor of two in the rest; none of those tests used our PAW files with 4f in the core."}, "notes": ["The remaining notes are on the crystal's structure and ground state.", "Tb is calculated as trivalent, with its 4f electrons held in the core, so their moment and levels are left out. Its PAW file is pslibrary's, regenerated with an added f projector that was set by agreement with VASP.", "r²SCAN puts the magnetic metals Cr, Fe and Co too low in energy beside many of their compounds, so one that has been made can seem unstable, most of all where that element is among its competing phases.", "r²SCAN can give a metal moments that are too large, or that the real one lacks, and can choose the wrong order."], "caution": "The crystal's structure or ground state is in some doubt; see the notes after the results.", "values": {"log_moment_slope_with_log_volume": 1.75, "hydrostatic_bulk_modulus_GPa": 82.2}, "structure": {"cell": {"a": 4.237, "b": 10.09, "c": 12.566}, "sites": [["Tb", "4c", 0, -0.0144, 0.25], ["Tb", "8f", 0, 0.2738, 0.1058], ["Co", "4c", 0, 0.6708, 0.25], ["Co", "8f", 0, 0.4323, 0.5866], ["Ga", "4a", 0, 0, 0]], "relaxed_in": "r²SCAN", "starting_structure": "a calculated one from the Materials Project"}, "ground_state": {"method": "r²SCAN", "program": "our DFT code", "energy_above_hull_meV_per_atom": 54, "magnetic_order_without_4f_moments": "ferromagnetic", "kind_of_order_is_decided_in_this_method": false}, "notes_on_the_results": {"notes": ["With 2% less and more volume (steps of 0.02 in ln V), and the shape and atoms relaxed, in the same magnetic order, the pressure changes by +1.72 and −1.57 GPa, which is a bulk modulus of 82.2 GPa. Each 1% of volume changes a by 0.24%, b by 0.47% and c by 0.30%.", "The integral of the spin density's size, which is 0.80 μB per atom, changes by −3.51% when squeezed and by +3.47% when stretched, so d ln m/d ln V is 1.75. The net moment changes by −0.035 and +0.033 μB per formula unit.", "The remaining notes are on the crystal's structure and ground state.", "The magnetic order is undecided, since the lowest states are too close to rank with confidence."]}, "run_times": {"this_property": ["Our DFT code, r²SCAN relaxation in a fixed cell, 6 runs (14 atoms, 324 k-points, spin-polarised): from 52 s (2 steps) to 81 s (4 steps) on 16 vCPUs (AMD EPYC), summing to 6.9 min."]}}